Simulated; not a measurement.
{"formula": "PtCu2AuZn4", "space_group": "Pmm2", "property": "plasma frequency and Fermi velocity", "method": {"name": "r²SCAN", "program": "The DFT code and BoltzTraP2 26.3.1", "known_error": "In our tests on 28 metals, its plasma frequencies missed the measured ones by 13% in the median and were mostly too high, most of all in the magnets Fe and FeSn, at 1.7 and 2.6 times the measured."}, "notes": ["BoltzTraP2 interpolated the bands from 2079 irreducible k-points. The sums over the Fermi surface are at 300 K, without spin–orbit coupling. The plasma frequency is Drude's, unscreened. All electrons are taken to have one mean free path λ, which isn't calculated. Correlations that make electrons heavier are left out."], "structure": {"cell": {"a": 4.383, "b": 5.474, "c": 4.584}, "sites": [["Pt", "1a", 0, 0, 0], ["Cu", "1b", 0, 0.5, -0.0018], ["Cu", "1c", 0.5, 0, 0.6371], ["Au", "1d", 0.5, 0.5, 0.6285], ["Zn", "2g", 0, 0.2425, 0.4986], ["Zn", "2h", 0.5, 0.2454, 0.128]], "relaxed_in": "r²SCAN", "starting_structure": "a calculated one from the Open Quantum Materials Database"}, "values": {"plasma_frequency_eV": 7.58, "rms_fermi_velocity_1e5_m_per_s": 10.7, "resistivity_times_mean_free_path_1e-16_ohm_m2": 9.46, "lowest_plasma_frequency_eV": 6.34, "highest_plasma_frequency_eV": 8.55, "resistivity_times_mean_free_path_along_best_axis_1e-16_ohm_m2": 7.61, "resistivity_times_mean_free_path_along_worst_axis_1e-16_ohm_m2": 12.6}, "ground_state": {"method": "r²SCAN", "program": "dft", "energy_above_hull_meV_per_atom": 5, "magnetic_order": "none"}, "notes_on_the_results": {"notes": ["The plasma frequency is 8.55 eV along a, 7.69 along c and 6.34 along b, with a root mean square of 7.58. On their own k-mesh, these sums have 0.27 states per eV and atom at the Fermi level.", "The resistivity times λ is 7.61 × 10⁻¹⁶ Ω m² along a, 9.40 along c and 12.6 along b, with a harmonic mean of 9.46."]}, "run_times": {"this_property": ["r²SCAN single point with band energies (8 atoms, 420 k-points, bands at 128 k-points): 28 s on 4 vCPUs (AMD EPYC).", "r²SCAN single point with band energies, 7 runs (8 atoms, 420 k-points): from 15 s (bands at 322 k-points) to 24 s (bands at 1,040 k-points) on 16 vCPUs (AMD EPYC), summing to 2.2 min.", "BoltzTraP2, band interpolation and Boltzmann transport, 4 runs (8 atoms, 6 bands): from 11 s (128 irreducible k-points) to 28 s (2,079 irreducible k-points) on 4 vCPUs (Intel Xeon), summing to 67 s.", "Together these used 42 vCPU-minutes."]}}